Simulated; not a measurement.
{"formula": "AlF3", "space_group": "R-3c", "property": "a dopant's or impurity's charge states, levels and formation energy", "of": {"defect": "H on F's site"}, "series": ["Guests on F's site in AlF3 (R-3c)", "H on F's site in different crystals"], "results": {"r²SCAN": {"method": {"name": "r²SCAN supercell at one k-point, searched from several starting structures in PBEsol, corrected for its size, and set against HSE06's band edges, with the energies of the states that are stable or nearly so from a larger supercell of 152 atoms", "program": "VASP 6.6.1 for the supercells and the alignment of the band edges, and our DFT code for the host's permittivities, gap in HSE06 and competing phases, with our own scripts for the search, the relaxations and the size correction", "known_error": "As it's run here, against 16 measured levels of s and p elements on a site (12 in Si or Ge), this method was 0.09 eV off on average, or 7% of the gap (34% at worst), where guessing mid-gap is 31% off. That passed our mark. It gave no value for 2 more. The tests of the method as it's run here weren't blind: the calculation, and our rules for which values count, were refined after results on those cases had been seen, though nothing was fitted to them. Formation energies were checked only for 8 interstitial 3d metals in Si, and were 0.43 eV (16%) from measured ones on average, and mostly too low.", "formation_energies": "They are VASP's, all lowered by 0.04 eV, which is our DFT code's difference from it on single points at a charge of 0, each with its own elements. That is because VASP's PAW files here are lighter. At a charge of +2 the shifted energy still lies about 0.13 eV above our DFT code's."}, "values": {"host_band_gap_in_HSE06_eV": 10.52, "stable_charges": [2, 0], "transition_levels": [{"charges": "+2/0", "above_valence_band_eV": 4.32, "below_conduction_band_eV": 6.19}], "formation_energy_with_fermi_level_at_valence_band_top_eV": {"+2": -7.86, "0": 0.79}, "formation_energy_with_fermi_level_in_mid_gap_eV": 0.79, "growth_for_these_energies": {"favours_the_defect": "most", "chemical_potentials_from_elements_at_0_K_eV": {"H": -0.71, "F": -5.17}, "in_equilibrium_with": ["elemental Al", "H₂ gas at 1000 K and 1 bar"]}}, "bader_charges": {"method": "Bader's partition of r²SCAN's density in our DFT code, on VASP's structures and spins, in units of e. They are usually much smaller than formal charges.", "by_the_cell's_charge": {"+2": {"guest": 0.75, "atom_that_it_replaces": -0.89, "nearest_neighbours": [{"element": "F", "count": 2, "mean_charge": -0.83, "in_the_perfect_crystal": -0.89}]}, "0": {"guest": -0.77, "atom_that_it_replaces": -0.89, "nearest_neighbours": [{"element": "Al", "count": 2, "mean_charge": 2.63, "in_the_perfect_crystal": 2.66}]}}}, "second_code": {"method": "Our DFT code repeated the stable states in r²SCAN as single points on VASP's structures and spins, with its own PAW files and its own energies of the elements. It then searched each for a lower electronic state, with the spin free and the atoms held. The structures, the band edges, any change in a larger supercell and any hydrogen-like estimate are taken from the first calculation, so those aren't checked.", "levels_above_valence_band": {"(+2/0)": {"VASP_eV": 4.32, "dft_eV": 4.39, "difference_as_percent_of_the_gap": 0.6}}, "formation_energy_from_the_elements_in_mid_gap": {"VASP_eV": 5.29, "dft_eV": 5.24, "difference_as_percent": -0.9}, "search_by_charge": {"+2": "It found no state more than 0.05 eV lower.", "0": "It found no state more than 0.05 eV lower."}}, "g0w0": {"method": "Our DFT code ran G₀W₀ from r²SCAN, without spin–orbit coupling, on the host's own cell, with a k-mesh of 3×3×3, and on the defect's closed shells, with the supercell's 64 sites and one k-point. A closed shell's quasiparticle gives the level with the atoms held, and our own code corrects that for the cell's size, taking its charge as a point. VASP's energy of the relaxation that follows is added where an electron leaves, and subtracted where one arrives. A level that takes several electrons at once is the mean of its steps. These levels weren't converged in the cell's size or checked against measurements, and a d or f level can depend strongly on the functional from which G₀W₀ starts.", "host's_gap_eV": 13.68, "levels": {"(+2/0)": {"r²SCAN's_level_as_percent_of_HSE06's_gap": 41, "G₀W₀'s_level_above_its_valence_band_eV": 6.09, "as_percent_of_its_gap": 44, "steps": [{"from_charge": 2, "to_charge": 1, "G₀W₀'s_level_with_the_atoms_held_eV": 11.1, "r²SCAN's_relaxation_energy_eV": 3.2, "change_in_a_larger_supercell_eV": -0.1}, {"from_charge": 0, "to_charge": 1, "G₀W₀'s_level_with_the_atoms_held_eV": 2.04, "r²SCAN's_relaxation_energy_eV": 2.29, "change_in_a_larger_supercell_eV": 0.05}]}}}}, "HSE06": {"method": {"name": "HSE06 supercell at one k-point, with the atoms relaxed from where r²SCAN left them after a search in PBEsol, and corrected for its size, with r²SCAN's changes of energy in a larger supercell of 152 atoms", "program": "Our DFT code, after the semilocal runs in VASP 6.6.1, with our own scripts for the search, the relaxations and the size correction", "known_error": "As it's run here, against 18 measured levels of s and p elements on a site (13 in Si or Ge), this method was 0.08 eV off on average, or 9% of the gap (36% at worst), and mostly too high, where guessing mid-gap is 32% off. That passed our mark. The tests of the method as it's run here weren't blind: the calculation, and our rules for which values count, were refined after results on those cases had been seen, though nothing was fitted to them."}, "values": {"host_band_gap_eV": 10.54, "stable_charges": [2, 0], "transition_levels": [{"charges": "+2/0", "above_valence_band_eV": 4.46, "below_conduction_band_eV": 6.08}]}}, "DD-RSH-CAM": {"method": {"name": "DD-RSH-CAM supercell at one k-point, with the atoms relaxed from where r²SCAN left them after a search in PBEsol, and corrected for its size, with r²SCAN's changes of energy in a larger supercell of 152 atoms", "program": "Our DFT code, after the semilocal runs in VASP 6.6.1, with our own scripts for the search, the relaxations and the size correction", "known_error": "As it's run here, against 16 measured levels of s and p elements on a site (13 in Si or Ge), this method was 0.10 eV off on average, or 10% of the gap (42% at worst), and mostly too high, where guessing mid-gap is 31% off. That passed our mark. It gave no value for 2 more. The tests of the method as it's run here weren't blind: the calculation, and our rules for which values count, were refined after results on those cases had been seen, though nothing was fitted to them."}, "values": {"host_band_gap_eV": 15.53, "stable_charges": [2, 0], "transition_levels": [{"charges": "+2/0", "above_valence_band_eV": 7.72, "below_conduction_band_eV": 7.81}]}}}, "agreement": "The functionals r²SCAN, HSE06 and DD-RSH-CAM agree that this defect can turn positive (a donor level), and that it is stable at a charge of +2 and 0. A level counts here however deep it is, and needn't dope the crystal. The one level that can be compared is (+2/0): r²SCAN, HSE06 and DD-RSH-CAM put it 41%, 42% and 50% of the way up their gaps, and differ by 9% of the gap. These results aren't independent: the hybrids start from r²SCAN's structures and spins, or from each other's, and try no other charge, and r²SCAN takes HSE06's band edges.", "formation_energy_from_the_elements_in_mid_gap": {"about": "The guest comes from its element at 0 K, and any atom that it replaces returns to its own, so no compound limits their chemical potentials. The Fermi level is in the middle of HSE06's gap, and each method has its own lowest charge there. The elements have r²SCAN's structures and magnetic orders in each method, but for weak moments and moves worth under 0.05 eV, and any change that r²SCAN found in a larger supercell is added in each. Unless it's noted otherwise, the r²SCAN and rev-vdW-DF2 values are VASP's, shifted by our DFT code's difference from it on single points in r²SCAN. The HSE06 value comes from the same code and supercells as its levels, with no dispersion forces. The rev-vdW-DF2 value comes from single points in VASP on r²SCAN's structures and spins, at each charge within 0.5 eV of the lowest in r²SCAN. HSE06's and rev-vdW-DF2's formation energies haven't been checked against measurements.", "r²SCAN": {"program": "VASP, shifted towards our DFT code", "charge": 0, "energy_eV": 5.24}, "HSE06": {"program": "our DFT code", "charge": 0, "energy_eV": 5.07, "by_charge_with_fermi_level_at_valence_band_top_eV": {"+2": -3.85, "0": 5.07}}, "rev-vdW-DF2": {"program": "VASP, shifted towards our DFT code", "charge": 0, "energy_eV": 4.96}, "agreement": {"on_the_sign": "they agree", "spread_eV": 0.28, "spread_as_percent_of_the_mean_size": 6}}, "explaining_quantities": {"about": "These are for the first supercell, and the charges that came out stable, except those whose energy is only an estimate. Each functional relaxes from the last one's structure, and stops once it's predicted to gain under 8 meV more (16 in r²SCAN, after its first step), so distances may be a few hundredths of an Å off its own minimum, or still the last one's. One k-point can split bonds that should be equal, by as much as 6% for a soft centre in a narrow gap, and so a splitting of that size doesn't show a real distortion. A guest's move off its site may be false too. Orbitals are Kohn–Sham ones at the supercell's one k-point, which misses the band edges, and count from that functional's own valence-band top with no correction for the cell's charge, so they aren't transition levels. The nearest atoms needn't all be bonded.", "host_band_edges_on_r²SCAN's_structure_with_the_mean_potentials_aligned": {"r²SCAN": {"valence_band_top_eV": 0.0, "conduction_band_bottom_eV": 9.08}, "HSE06": {"valence_band_top_eV": -1.18, "conduction_band_bottom_eV": 9.34}}, "host_static_permittivity_in_r²SCAN_principal_values": [4.7, 4.7, 5.0], "r²SCAN": {"moments_and_shares": "within VASP's atomic spheres", "nearest_atoms_of_the_replaced_atom_Å": {"Al": [1.8, 1.8]}, "by_charge": {"+2": {"nearest_atoms_Å": {"F": [1.09, 1.24]}, "guest_off_its_site_Å": 3.91, "largest_move_of_a_host_atom_Å": 0.33, "the_cell's_moment_μB": 0, "highest_filled_orbital": {"eV": 0.01, "percent_on_the_guest": 0}, "lowest_empty_orbital": {"eV": 8.13, "percent_on_the_guest": 0}}, "0": {"no_atom_moved_in_this_functional": true, "nearest_atoms_Å": {"Al": [1.73, 1.73]}, "guest_off_its_site_Å": 0.06, "largest_move_of_a_host_atom_Å": 0.07, "the_cell's_moment_μB": 0, "highest_filled_orbital": {"eV": 1.46, "percent_on_the_guest": 46}, "lowest_empty_orbital": {"eV": 9.7, "percent_on_the_guest": 1}}}}, "HSE06": {"moments_and_shares": "Hirshfeld's and Voronoi's, in our DFT code", "nearest_atoms_of_the_replaced_atom_Å": {"Al": [1.8, 1.8]}, "by_charge": {"+2": {"nearest_atoms_Å": {"F": [1.08, 1.24]}, "guest_off_its_site_Å": 3.9, "largest_move_of_a_host_atom_Å": 0.34, "the_cell's_moment_μB": 0, "highest_filled_orbital": {"eV": 0.03, "percent_on_the_guest": 0}, "lowest_empty_orbital": {"eV": 9.82, "percent_on_the_guest": 0}}, "0": {"no_atom_moved_in_this_functional": true, "nearest_atoms_Å": {"Al": [1.73, 1.73]}, "guest_off_its_site_Å": 0.06, "largest_move_of_a_host_atom_Å": 0.07, "the_cell's_moment_μB": 0, "highest_filled_orbital": {"eV": 1.92, "percent_on_the_guest": 64}, "lowest_empty_orbital": {"eV": 11.15, "percent_on_the_guest": 3}}}}, "DD-RSH-CAM": {"moments_and_shares": "Hirshfeld's and Voronoi's, in our DFT code", "nearest_atoms_of_the_replaced_atom_Å": {"Al": [1.77, 1.77]}, "by_charge": {"+2": {"nearest_atoms_Å": {"F": [1.0, 1.36]}, "guest_off_its_site_Å": 3.98, "largest_move_of_a_host_atom_Å": 0.42, "the_cell's_moment_μB": 0, "highest_filled_orbital": {"eV": 0.03, "percent_on_the_guest": 0}, "lowest_empty_orbital": {"eV": 14.52, "percent_on_the_guest": 0}}, "0": {"nearest_atoms_Å": {"Al": [1.74, 1.74]}, "guest_off_its_site_Å": 0.03, "largest_move_of_a_host_atom_Å": 0.06, "the_cell's_moment_μB": 0, "highest_filled_orbital": {"eV": 3.28, "percent_on_the_guest": 70}, "lowest_empty_orbital": {"eV": 16.17, "percent_on_the_guest": 2}}}}}, "structure": {"host": {"relaxed_in": "r²SCAN", "relaxed_by": "our DFT code", "cell": {"a": 4.884, "c": 12.484}, "sites": [["Al", "6b", 0, 0, 0], ["F", "18e", 0.4135, 0, 0.25]], "starting_structure": "a measured one from the Crystallography Open Database"}, "defect_in_r²SCAN": {"supercell_vectors_Å": [[-4.884, -8.459, 0.0], [-9.768, 0.0, 0.0], [-4.884, -2.82, -8.323]], "the_16_nearest_atoms_from_the_guest_by_charge_Å": {"+2": [["F", 0.59, -0.52, 0.75], ["F", -0.63, 0.61, -0.88], ["F", -0.18, -1.79, -1.21], ["F", 0.14, 1.87, 1.09], ["Al", 1.23, -2.21, -0.14], ["Al", -1.28, 2.21, 0.01], ["Al", 1.23, 0.84, 2.12], ["Al", -1.28, -0.71, -2.17], ["F", -2.28, 1.06, 0.94], ["F", 2.22, -1.06, -1.09], ["F", 2.54, 1.11, 0.95], ["F", -2.63, -0.98, -1.04], ["F", -0.18, 0.35, 3.1], ["F", 0.16, -0.14, -3.15], ["F", 0.14, -3.12, 0.93], ["F", -0.16, 3.12, -1.1]], "0": [["Al", 0.37, -1.36, -1.01], ["Al", 0.37, 1.36, 1.01], ["F", 1.8, 1.74, -0.01], ["F", 1.8, -1.73, 0.02], ["F", 1.37, -0.31, -2.07], ["F", 1.37, 0.31, 2.07], ["F", -0.65, -2.43, 0.04], ["F", -0.65, 2.43, -0.03], ["F", -1.07, -1.02, -2.04], ["F", -1.08, 1.02, 2.04], ["F", -1.68, 1.43, -2.1], ["F", -1.68, -1.43, 2.1], ["F", 0.75, -2.79, -2.06], ["F", -3.09, -1.75, 0.0], ["F", 0.75, 2.79, 2.06], ["F", -3.1, 1.75, 0.0]]}}}, "notes": {"on all the methods": ["Charges from +2 to −2 were calculated, in a supercell of 64 atoms whose images lie 9.8 Å apart. There, at one mean-value k-point, away from Γ, VASP relaxed 48 defect structures with PBEsol, and then, with r²SCAN, the best at each charge that the defect held. A relaxation stops, often at its first step in the second functional, once it is predicted to gain under 4 meV more in the first or 8 meV in the second (16 after its first step), and that gain is counted. One that runs out of steps may have up to 50 meV left. The size correction (after Kumagai and Oba) uses a static permittivity of 4.7 to 5.0 by axis. Of the structures in PBEsol, 24 began from random distortions, at charges of +2 and 0. Where PBEsol left other forms near the best there, the lowest few were relaxed in r²SCAN too. Last, three in PBEsol began from the best structure of a nearby charge. That stage found no clearly lower state that is counted.", "At a charge of +2 it has moved so far that it is really an interstitial beside a vacancy.", "An electron that might trap itself beside it wasn't sought.", "Only the nearest neighbours are listed, so longer bonds may be left out.", "Every value leaves out spin–orbit coupling, which in r²SCAN hardly changes the host's gap.", "The host was relaxed with its symmetry kept. On a coarser k-mesh that both codes took, VASP's gap with the supercell's PAW files differs from our DFT code's in HSE06 by −0.041 eV (−0.4%), and in DD-RSH-CAM by −0.172 eV (−1.1%). The conduction-band bottom is set by our DFT code's gap, so depths below it from VASP's cells would change by as much against VASP's own.", "DD-RSH-CAM's share of exact exchange comes from the electronic permittivity in r²SCAN, and wasn't made self-consistent. Fitted to the screening in the random-phase approximation on r²SCAN's bands, its inverse range is 1.55 Å⁻¹.", "The search can still miss a lower structure. In 91 settled defects of a random sample, twelve further random starting structures at each charge that they held lowered the least energy at some Fermi level by over 0.1 eV in 11, in r²SCAN's first supercell. The median of those falls was 0.4 eV (17% of the gap), and the largest 1.9 eV. Counting unstable charges too, 27 of 424 states fell by over 0.1 eV. This record's values include no such further random structures.", "To scale any error here, 0.1 eV is 0.95% of this crystal's gap in HSE06. The tests and other runs of ours that the methods' notes cite mostly used earlier builds of the programs."], "on r²SCAN": ["Aligned by the mean electrostatic potential, HSE06's valence-band top lies 1.18 eV below r²SCAN's, and its conduction-band bottom 0.26 eV above r²SCAN's, whose gap is 9.08 eV with the supercell's settings. Unless it is said below, a deep level stays put while those edges move, so its depth changes by that edge's shift.", "With r²SCAN, VASP also relaxed the states that are stable or nearly so in a larger supercell, of 152 atoms whose images lie 12.5 Å apart, and corrected them likewise. That changed their energies by +0.04 eV at +2, −0.06 eV at +1 and −0.01 eV at 0. The results include those changes, while the structures are the first cell's. Any other charge takes the change of the nearest one that was repeated. Counting from the valence-band top, the first cell alone gave (+2/0) at 4.35 eV.", "The level (+2/0) takes more than one electron at once (negative U), and there the charge +1 lies 1.24 eV higher.", "At a charge of 0, it has 2 Al at 1.73 Å, where F had 2 Al at 1.80 Å. At a charge of +2, it has 2 F at 1.09 to 1.24 Å, where F had 2 Al at 1.80 Å (of which 2 Al are now 4.42 to 4.58 Å away), and lies 3.9 Å off the site.", "With the Fermi level at the valence-band top, the formation energy is −2.30 eV at a charge of +1. By these runs that charge is never stable.", "F₂ and H₂ are taken as no richer than at 1000 K and 1 bar, and all else is at 0 K. With the Fermi level less than 3.93 eV above the valence-band top its energy is below zero, so it would form until it had pushed the Fermi level back.", "HSE06 often makes so wide a gap too narrow, by a few tenths of an eV or, in the widest, by over 2 eV, so levels may lie further from one edge or both than is given, and one just inside the true gap may be missed. The edges' error also passes into the formation energies of charged states, and of those with a shallow or localised carrier.", "The chemical potentials rest on energies at 0 K in r²SCAN, by our DFT code, of the elements, the host and any competing phases, each relaxed within its symmetry and searched for lower magnetic states in small cells. Those phases were picked from lists of known and predicted crystals by earlier calculations and learned potentials' estimates, so one may have been missed. Unmeasured cells that seem to be only the host with a little of the guest weren't counted."], "on HSE06": ["Our DFT code then relaxed the perfect cell and three of the defect's structures in HSE06, on the same lattice. The perfect cell's atoms moved by up to 0.01 Å, which gained 0.02 eV, and the defect's structures were given the same moves beforehand. The valence-band top and the gap of 10.54 eV are HSE06's by our DFT code for the crystal's own cell, whose atoms were relaxed likewise, but on a k-mesh and with its symmetry kept. That widened the gap by 0.03 eV.", "At each structure's end our DFT code searched for a lower electronic state, with the net spin free. The atoms were held in that search, so it can miss a state that is lower only once they have moved. For the states that count it found none more than 0.03 eV lower.", "With r²SCAN, VASP also relaxed the states that are stable or nearly so in a larger supercell, of 152 atoms whose images lie 12.5 Å apart, and corrected them likewise. That changed their energies by +0.04 eV at +2, −0.06 eV at +1 and −0.01 eV at 0. HSE06 wasn't run in that cell, and its energies at those charges are given the same changes. Any other charge takes the change of the nearest one that was repeated.", "As the Fermi level rises through the gap, the defect's charge goes from +2 to 0. (+2/0) lies 4.46 eV above the valence-band top and 6.08 eV below the conduction-band bottom. It takes more than one electron at once (negative U), and there the charge +1 lies 1.36 eV higher. No negative state was found to be stable in the gap.", "Counting from the valence-band top, the study from r²SCAN's energies, in HSE06's gap of 10.52 eV on r²SCAN's structure, has (+2/0) at 4.32 eV.", "At a charge of 0, it has 2 Al at 1.73 Å, where F had 2 Al at 1.80 Å. At a charge of +2, it has 2 F at 1.08 to 1.24 Å, where F had 2 Al at 1.80 Å (of which 2 Al are now 4.42 to 4.57 Å away), and lies 3.9 Å off the site.", "The defect's own relaxation in HSE06 gained 0.02 eV at +2, 0.01 eV at +1 and 0.00 eV at 0.", "HSE06 often makes so wide a gap too narrow, by a few tenths of an eV or, in the widest, by over 2 eV, so levels may lie further from one edge or both than is given, and one just inside the true gap may be missed."], "on DD-RSH-CAM": ["Our DFT code then relaxed the perfect cell and three of the defect's structures in DD-RSH-CAM, on the same lattice. The perfect cell's atoms moved by up to 0.14 Å, which gained 0.98 eV, and the defect's structures were given the same moves beforehand. The valence-band top and the gap of 15.53 eV are DD-RSH-CAM's by our DFT code for the crystal's own cell, whose atoms were relaxed likewise, but on a k-mesh and with its symmetry kept. That widened the gap by 0.12 eV. DD-RSH-CAM's share of exact exchange falls from 100% at short range to 51% at long range, which is the inverse of the crystal's electronic permittivity, and is half way between at 0.3 Å.", "At each structure's end our DFT code searched for a lower electronic state, with the net spin free. The atoms were held in that search, so it can miss a state that is lower only once they have moved. For the states that count it found none more than 0.03 eV lower.", "With r²SCAN, VASP also relaxed the states that are stable or nearly so in a larger supercell, of 152 atoms whose images lie 12.5 Å apart, and corrected them likewise. That changed their energies by +0.04 eV at +2, −0.06 eV at +1 and −0.01 eV at 0. DD-RSH-CAM wasn't run in that cell, and its energies at those charges are given the same changes. Any other charge takes the change of the nearest one that was repeated.", "As the Fermi level rises through the gap, the defect's charge goes from +2 to 0. (+2/0) lies 7.72 eV above the valence-band top and 7.81 eV below the conduction-band bottom. It takes more than one electron at once (negative U), and there the charge +1 lies 1.41 eV higher. No negative state was found to be stable in the gap.", "Counting from the valence-band top, the study from r²SCAN's energies, in HSE06's gap of 10.5 eV, has (+2/0) at 4.32 eV. That puts (+2/0) 6.19 eV below HSE06's conduction-band bottom.", "At a charge of 0, it has 2 Al at 1.74 Å, where F had 2 Al at 1.77 Å. At a charge of +2, it has 1 F at 1.00 Å, where F had 2 Al at 1.77 Å (of which 2 Al are now 4.46 to 4.60 Å away), and lies 4.0 Å off the site.", "The defect's own relaxation in DD-RSH-CAM gained 0.26 eV at +2, 0.04 eV at +1 and 0.01 eV at 0.", "In our tests on seven alkali halides, DD-RSH-CAM's gap was within 0.45 eV of the measured one in five, and 0.8 and 1.3 eV too wide in the two fluorides. So this gap may be too wide, and levels may lie nearer one edge or both than is given."]}, "run_times": ["HSE06 single point, with a search for lower states, in our DFT code (64 atoms): 109 s on 8 vCPUs (AMD EPYC).", "HSE06 relaxation, with a search for lower states, in our DFT code (64 atoms): 100 s on 8 vCPUs (Intel Xeon).", "HSE06 band edges of the host in our DFT code (8 atoms): 6 s on 16 vCPUs (AMD EPYC).", "HSE06 relaxation of the host's own cell in our DFT code (8 atoms): 19 s on 8 vCPUs (AMD EPYC).", "HSE06 band edges of the host in our DFT code (8 atoms): 10 s on 8 vCPUs (AMD EPYC).", "HSE06 relaxation, with a search for lower states, in our DFT code, 3 runs (64 atoms): 12 to 17 s each on one H200.", "DD-RSH-CAM single point, with a search for lower states, in our DFT code (64 atoms): 190 s on 8 vCPUs (AMD EPYC).", "DD-RSH-CAM relaxation, with a search for lower states, in our DFT code (64 atoms): 182 s on 8 vCPUs (AMD EPYC).", "DD-RSH-CAM band edges of the host in our DFT code (8 atoms): 11 s on 16 vCPUs (AMD EPYC).", "DD-RSH-CAM relaxation of the host's own cell in our DFT code (8 atoms): 32 s on 8 vCPUs (AMD EPYC).", "DD-RSH-CAM band edges of the host in our DFT code (8 atoms): 18 s on 8 vCPUs (AMD EPYC).", "DD-RSH-CAM relaxation, with a search for lower states, in our DFT code, 3 runs (64 atoms): 17 to 19 s each on one H200.", "HSE06 single point of a reference in our DFT code, 2 runs (2 atoms): 5 s each on 8 vCPUs (AMD EPYC).", "r²SCAN single point, with a search for lower states, in our DFT code, 3 runs (64 atoms): 21 to 31 s each on 8 vCPUs (AMD EPYC, Intel Xeon).", "r²SCAN single point of a reference in our DFT code, 2 runs (2 atoms): 5 to 7 s each on 8 vCPUs (AMD EPYC, Intel Xeon).", "G₀W₀ of the host in our DFT code (8 atoms): 5 s on 16 vCPUs (AMD EPYC).", "G₀W₀ of a doped supercell in our DFT code, 2 runs (64 atoms): 31 s each on 16 vCPUs (AMD EPYC)."]}